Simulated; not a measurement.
{"formula": "C2H6N2S", "space_group": "P-1", "property": "orbital make-up of the electronic states", "method": {"name": "r²SCAN+rVV10, with Löwdin's projections of the states", "program": "our DFT code", "known_error": "In our tests on 61 crystals, our DFT code and VASP agreed within 0.05 eV on a centre and 1 point on a share nine times in ten, but another choice of orbitals often changes a share by 10 to 60% of itself, and typically moves a centre by 0.1 eV, or by 0.3 for an early metal's d and 0.7 for a metal's p."}, "notes": ["Our DFT code projects the states on free atoms' orbitals, made orthogonal by Löwdin's method, and our own script averages over energy, so counts and shares are approximate.", "A shell's centre is the mean energy of the middle 80% of its filled states, over all its element's atoms, and its marks are the means around their 10% and 90% points. Its count includes its share of the bonds, so a formally empty shell has one too.", "Energies are from the valence-band top, and states are counted down to −12 eV. A shell may have gaps between its marks, so its centre is a mean and needn't be a level. Weight in a distant band can pull a mark far out, and the centre too.", "The shares of the highest filled and the lowest empty state are means over any states that are degenerate with them. Those within 0.3 eV can differ, since a flatter band nearby can outweigh that state.", "The rest of the states lies in shells that aren't named, such as most elements' outer s, or in no orbital, as between the atoms.", "The remaining notes are on the crystal's structure and ground state.", "In a crystal of molecules, the gap in r²SCAN+rVV10 was typically 35 to 45% narrower than by G₀W₀ in our tests."], "caution": "Some of these results are doubtful; see the notes after them.", "structure": {"cell": {"a": 7.581, "b": 7.692, "c": 7.71, "alpha": 77.58, "beta": 74.37, "gamma": 82.14}, "sites": [["C", "2i", 0.1954, 0.2165, 0.0385], ["C", "2i", 0.1936, 0.5558, 0.6097], ["C", "2i", 0.2666, 0.1078, 0.748], ["C", "2i", 0.2872, 0.5835, 0.2723], ["H", "2i", 0.0105, 0.164, 0.896], ["H", "2i", 0.0727, 0.2235, 0.15], ["H", "2i", 0.0807, 0.4705, 0.6734], ["H", "2i", 0.1841, 0.6595, 0.6893], ["H", "2i", 0.111, 0.7593, 0.4059], ["H", "2i", 0.2489, 0.3485, 0.9909], ["H", "2i", 0.2977, 0.1216, 0.0921], ["H", "2i", 0.3238, 0.4758, 0.6104], ["H", "2i", 0.339, 0.324, 0.3988], ["H", "2i", 0.4603, 0.3839, 0.1715], ["H", "2i", 0.4947, 0.1473, 0.8297], ["H", "2i", 0.4603, 0.9343, 0.373], ["N", "2i", 0.1464, 0.1553, 0.8942], ["N", "2i", 0.1908, 0.6424, 0.4236], ["N", "2i", 0.3785, 0.4219, 0.2877], ["N", "2i", 0.4457, 0.1098, 0.7336], ["S", "2i", 0.1904, 0.0508, 0.5789], ["S", "2i", 0.298, 0.7183, 0.0617]], "relaxed_in": "r²SCAN+rVV10", "starting_structure": "a measured one from the Crystallography Open Database"}, "values": {"filled_shells": {"C 2p": {"electrons_per_atom": 2.5, "centre_eV": -5.58, "lower_mark_eV": -8.4, "upper_mark_eV": -3.9}, "H 1s": {"electrons_per_atom": 0.6, "centre_eV": -6.32, "lower_mark_eV": -9.9, "upper_mark_eV": -3.3}, "N 2p": {"electrons_per_atom": 3.8, "centre_eV": -5.7, "lower_mark_eV": -10.0, "upper_mark_eV": -1.0}, "S 3p": {"electrons_per_atom": 4.5, "centre_eV": -1.21, "lower_mark_eV": -4.6, "upper_mark_eV": -0.2}}, "shares_within_0.3_eV_of_the_valence_band_top_percent": {"S 3p": 82, "N 2p": 13, "H 1s": 2, "C 2p": 1, "the rest": 2}, "shares_within_0.3_eV_of_the_conduction_band_bottom_percent": {"C 2p": 45, "N 2p": 28, "S 3p": 9, "H 1s": 6, "the rest": 12}, "shares_of_the_highest_filled_state_percent": {"S 3p": 86, "N 2p": 11, "H 1s": 1, "C 2p": 1, "the rest": 1}, "shares_of_the_lowest_empty_state_percent": {"C 2p": 44, "N 2p": 27, "S 3p": 9, "H 1s": 7, "the rest": 14}}, "ground_state": {"method": "r²SCAN+rVV10", "program": "our DFT code", "energy_above_hull_meV_per_atom": 81, "magnetic_order": "none"}, "notes_on_the_results": {"notes": ["What a shell has below the lowest energy that is counted, as in the 2s bands of N, O and F, is left out, so its count can be short. That limit may run through a band here, so the marks and centres of N 2p may depend on it."]}, "run_times": {"this_property": ["Our DFT code, r²SCAN+rVV10 single point with density of states (44 atoms, 4×4×4 k-mesh, 8×8×8 k-mesh for the density of states): 75 s on 16 vCPUs (AMD EPYC)."]}}